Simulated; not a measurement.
{"formula": "CaAu2(SO4)4", "space_group": "C2/m", "property": "Mössbauer parameters", "of": {"nucleus": "197Au"}, "method": {"name": "r²SCAN", "program": "dft", "known_error": "Those of linear gold(I) were 11 to 38% too small, and those of square-planar gold(III) up to 1.9 mm/s off, most of all where the measured one is near zero."}, "notes": ["Spin–orbit coupling is left out, which can move the gradients at and beside Au. In our tests it moved some heavy elements' by next to nothing, and Bi's in Bi₂Se₃ by over half.", "The remaining notes are on the crystal's structure and ground state.", "In our tests on compounds of Rh, Ir, Pd, Pt or Au with oxygen or a halogen, the gap in r²SCAN was typically 30 to 50% narrower than HSE06's, which may itself be too wide."], "structure": {"cell": {"a": 9.098, "b": 8.933, "c": 8.687, "beta": 110.86}, "sites": [["Ca", "2a", 0, 0, 0], ["Au", "2c", 0, 0, 0.5], ["Au", "2d", 0, 0.5, 0.5], ["S", "8j", 0.1634, 0.2493, 0.7411], ["O", "8j", 0.0168, 0.3479, 0.674], ["O", "8j", 0.1378, 0.1576, 0.8654], ["O", "8j", 0.1691, 0.1527, 0.5972], ["O", "8j", 0.1956, 0.1615, 0.2105]], "relaxed_in": "r²SCAN", "starting_structure": "a guess, made by putting other elements into another crystal's structure, and relaxing or resizing it with learned potentials"}, "values": {"sites": {"Au1": {"isomer_shift_mm_per_s": null, "quadrupole_splitting_mm_per_s": 1.0, "Vzz_1e21_V_per_m2": 9.22, "asymmetry": 0.33, "Vzz_axis": "at 90° to its shortest bond (to O)"}, "Au2": {"isomer_shift_mm_per_s": null, "quadrupole_splitting_mm_per_s": 0.94, "Vzz_1e21_V_per_m2": 8.68, "asymmetry": 0.4, "Vzz_axis": "at 89° to its shortest bond (to O)"}}}, "ground_state": {"method": "r²SCAN", "program": "dft", "energy_above_hull_meV_per_atom": 0, "magnetic_order": "none"}, "notes_on_the_results": {"notes": ["The parameters are for atoms at rest. Velocities are for the γ ray of 77.3 keV. The splitting has the sign of eQVzz, for the ground level's tabulated quadrupole moment Q of +547 mb (Stone, IAEA, INDC(NDS)-0833, 2021). A site's number counts its element's sites in the structure's order.", "At Au1 the isomer shift comes out as +0.06 mm/s.", "At Au2 the isomer shift comes out as +0.04 mm/s.", "By Löwdin's projections in the DFT code, Au1's d orbitals hold 9.00 electrons, and dxy + dx²−y² − (dxz + dyz)/2 − dz² is −0.73, with z along the axis of Vzz; Au2's d orbitals hold 8.99 electrons, and dxy + dx²−y² − (dxz + dyz)/2 − dz² is −0.73, with z along the axis of Vzz. These counts move charge from anions to cations, so they compare only between sites with like neighbours, and to about 0.03 electron. A positive imbalance makes Vzz more positive, but uneven p orbitals, which aren't counted, often outweigh it.", "The isomer shift is against a source in Pt, from the density at the nucleus by a straight line that is fitted to the measured shifts of 12 sites. It misses those by nearly a fifth of their range, so the shift isn't given as a value."]}, "run_times": {"this_property": ["r²SCAN single point with electric field gradients (23 atoms, 147 k-points): 84 s on 4 vCPUs (Intel Xeon).", "r²SCAN single point (23 atoms, 147 k-points): 14 s on 16 vCPUs (AMD EPYC).", "Together these used 9.3 vCPU-minutes."]}}